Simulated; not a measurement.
{"formula": "HfTi2Ni2Pd2As4", "space_group": "Pm", "property": "Seebeck coefficient against doping and temperature", "of": {"carriers": "electrons"}, "method": {"name": "Boltzmann equation at a constant relaxation time, on r²SCAN's bands with spin–orbit coupling", "program": "The DFT code and BoltzTraP2 26.3.1", "known_error": "In our tests on six undoped semimetals at 300 K, it had the wrong sign in four, and missed the measured coefficients by 9 to 177 μV/K. In later tests with the DFT code on ScAs and WSi₂, whose bands overlap by over 1 eV, it had the right signs, and missed their small coefficients by up to 7 μV/K. Our only test on a doped crystal whose bands overlap by over 0.1 eV in r²SCAN was Cu₃SbSe₄, which is really a semiconductor, and there it missed measured coefficients by up to 340 μV/K."}, "notes": ["BoltzTraP2 interpolated the bands from 642 k-points that symmetry leaves distinct, and misses further points near the edges by about 2 meV.", "Each mass is that of one parabolic band with as many electrons and the same conductivity or Seebeck coefficient. Those are of the electrons alone, and count the undoped crystal's own among them.", "The values without an axis are for grains of all orientations side by side. In so low a symmetry the axes are the conductivity's principal ones, which are found anew at each doping and temperature.", "While one sign of carrier conducts, the coefficient depends on how the relaxation time changes with energy, and not on its length. The second set of values has scattering in proportion to the density of states, which in doped crystals missed measurements by more, nearly always falling short, and sometimes had the wrong sign. Among undoped semimetals it had the measured sign in CoSi, NbP, NbAs, TaAs and ScAs, but on r²SCAN's bands not in Fe₂VAl.", "Doping only moves the Fermi level in the static crystal's bands, which is crude at 10²¹ per cm³. Phonon drag and polarons are left out, and whether the crystal can be so doped or so heated isn't calculated."], "caution": "Some of these results are doubtful; see the notes after them.", "values": {"net_doping_per_cm3": [1e+18, 1e+19, 1e+20, 1e+21], "seebeck_coefficient_microvolt_per_K": {"300 K": [-6, -8, -24, -68], "600 K": [4, 3, -6, -61], "900 K": [7, 6, 3, -32]}, "seebeck_coefficient_with_scattering_by_density_of_states_microvolt_per_K": {"300 K": [15, 15, 20, 24], "600 K": [35, 35, 35, 37], "900 K": [47, 47, 48, 48]}, "seebeck_coefficient_by_axis_microvolt_per_K": {"best conducting": {"300 K": [17, 16, 6, -84], "600 K": [51, 50, 44, -13], "900 K": [56, 56, 54, 25]}, "second": {"300 K": [-45, -48, -70, -37], "600 K": [-48, -49, -60, -94], "900 K": [-36, -37, -42, -74]}, "third": {"300 K": [-19, -21, -36, -88], "600 K": [-56, -56, -61, -95], "900 K": [-79, -80, -81, -90]}}, "conductivity_over_relaxation_time_1e18_per_ohm_m_s": {"300 K": [11, 11, 11, 20], "600 K": [17, 17, 17, 20], "900 K": [21, 21, 21, 22]}, "conductivity_over_relaxation_time_by_axis_1e18_per_ohm_m_s": {"best conducting": {"300 K": [19, 19, 18, 26], "600 K": [27, 26, 26, 25], "900 K": [35, 35, 34, 30]}, "second": {"300 K": [9.1, 9.2, 10, 22], "600 K": [15, 15, 15, 23], "900 K": [19, 19, 19, 23]}, "third": {"300 K": [5.8, 5.8, 6.0, 12], "600 K": [8.3, 8.4, 8.6, 12], "900 K": [10, 10, 10, 13]}}, "undoped_seebeck_coefficient_microvolt_per_K": {"300 K": -6, "600 K": 4, "900 K": 7}, "undoped_seebeck_coefficient_with_scattering_by_density_of_states_microvolt_per_K": {"300 K": 15, "600 K": 35, "900 K": 47}, "undoped_seebeck_coefficient_by_axis_microvolt_per_K": {"best conducting": {"300 K": 17, "600 K": 51, "900 K": 56}, "second": {"300 K": -45, "600 K": -48, "900 K": -36}, "third": {"300 K": -19, "600 K": -56, "900 K": -79}}, "undoped_conductivity_over_relaxation_time_1e18_per_ohm_m_s": {"300 K": 11, "600 K": 17, "900 K": 21}, "undoped_conductivity_over_relaxation_time_by_axis_1e18_per_ohm_m_s": {"best conducting": {"300 K": 19, "600 K": 27, "900 K": 35}, "second": {"300 K": 9.1, "600 K": 15, "900 K": 19}, "third": {"300 K": 5.8, "600 K": 8.3, "900 K": 10}}, "undoped_carriers_of_each_sign_per_cm3": {"300 K": 1.6e+20, "600 K": 3.8e+20, "900 K": 6.9e+20}, "fermi_level_above_the_conduction_band_bottom_eV": {"300 K": [0.07, 0.07, 0.08, 0.15], "600 K": [0.05, 0.05, 0.06, 0.13], "900 K": [0.03, 0.03, 0.04, 0.1]}, "conductivity_mass_in_electron_masses": {"300 K": [0.81, 0.81, 0.89, 1.5], "600 K": [1.5, 1.5, 1.5, 2.0], "900 K": [2.3, 2.3, 2.4, 2.7]}, "seebeck_mass_in_electron_masses": {"300 K": [1.5, 1.5, 1.7, 2.8], "600 K": [2.3, 2.3, 2.3, 2.6], "900 K": [2.4, 2.4, 2.4, 2.5]}, "highest_power_factor_over_relaxation_time_1e10_W_per_m_K2_s": {"300 K": 9.2, "600 K": 7.4, "900 K": 2.3}, "doping_at_that_power_factor_per_cm3": {"300 K": 1e+21, "600 K": 1e+21, "900 K": 1e+21}, "seebeck_coefficient_at_that_power_factor_microvolt_per_K": {"300 K": -68, "600 K": -61, "900 K": -32}, "overlap_of_these_bands_eV": 0.16}, "structure": {"cell": {"a": 6.364, "b": 3.791, "c": 7.304, "beta": 90.6}, "sites": [["Hf", "1a", 0, 0, 0], ["Ti", "1b", 0.0756, 0.5, 0.6126], ["Ti", "1b", 0.5637, 0.5, 0.4907], ["Ni", "1a", 0.9202, 0, 0.3645], ["Ni", "1b", 0.1605, 0.5, 0.2549], ["Pd", "1a", 0.3819, 0, 0.7416], ["Pd", "1b", 0.6832, 0.5, 0.8767], ["As", "1a", 0.2957, 0, 0.4035], ["As", "1a", 0.794, 0, 0.6621], ["As", "1b", 0.2872, 0.5, 0.9471], ["As", "1b", 0.776, 0.5, 0.2073]], "relaxed_in": "r²SCAN", "starting_structure": "a calculated one from the Open Quantum Materials Database"}, "ground_state": {"method": "r²SCAN", "program": "dft", "energy_above_hull_meV_per_atom": 7, "magnetic_order": "none"}, "notes_on_the_results": {"notes": ["The undoped crystal's own electrons and holes change the coefficient by 10 μV/K or more up to 10²¹ per cm³ at 300 K, up to 10²¹ at 600 K and up to 10²¹ at 900 K, and the second set's often at heavier doping and lower temperature too. Those values, of which some even have their sign reversed, hang on the overlap, and on giving electrons and holes the same relaxation time. r²SCAN can close a real gap. HSE06 gives these bands no gap.", "The bands have an overlap of 0.16 eV, against an overlap of 0.17 eV without spin–orbit coupling. A narrow gap or an overlap can change much with the method, and these results with it.", "Within 0.3 eV of their bottom, the conduction bands have minima at a point near k = (0.1, 0, 0.46) (2 valleys) and at the zone-boundary point k = (0, 0.5, 0.5) (one valley, 0.28 eV higher). Here k is in the reciprocal axes of the conventional cell. Valleys with a barrier of under 15 meV between them count as one.", "If the real crystal has a gap, even HSE06 may leave it too narrow or closed, since the structure was relaxed without one, which can move the bonds that set it.", "The undoped values hang on the overlap, and the coefficient above all on the assumption that electrons and holes have the same relaxation time. At 300 K the two sets disagree even in its sign, so the bands alone don't settle it.", "The highest power factor is sought among the dopings of 10¹⁷ to 10²¹ per cm³ that give the coefficient the carriers' own sign, and leave the Fermi level within 0.5 eV of the overlap. At 300, 600 and 900 K it is still rising at one of those limits. At 300, 600 and 900 K its coefficient is under 100 μV/K in size, so the carriers' own conduction of heat would leave a poor thermoelectric.", "The remaining notes are on the crystal's structure and ground state.", "The ground state's bands, in r²SCAN, touch or overlap only slightly, and that functional can close a real gap."]}, "run_times": {"this_property": ["r²SCAN+SOC single point with band energies, 6 runs (11 atoms, 288 k-points): from 64 s (bands at 139 k-points) to 3.3 min (bands at 81 k-points) on 16 vCPUs, summing to 15 min.", "BoltzTraP2, band interpolation and Boltzmann transport (11 atoms, 24 bands, 642 irreducible k-points): 45 s on 4 vCPUs (Intel Xeon).", "BoltzTraP2, band interpolation and search for valleys (11 atoms, 24 bands, 642 irreducible k-points): 29 s on 4 vCPUs (Intel Xeon).", "Together these used 4.2 vCPU-hours."]}}